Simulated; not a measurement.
{"material": "amorphous Si₃₇La₃₆Hf₂₇ oxide", "nominal_atomic_percent": {"Hf": 9.57, "La": 12.77, "O": 64.54, "Si": 13.12}, "how_its_cells_were_made": "The learned potential PET-MAD-S 1.6 cooled 6 melts of about 99 atoms (starting temperature 4100 to 4400 K) at 89 to 98 K/ps, with its pressure corrected to DFT's, to 45% of their starting temperature, and then to 300 K in a few ps. VASP, in r²SCAN+rVV10 without spin, then relaxed each glass's atoms and volume at 0 K. Springs kept the hot anions from pairing. So fast a quench leaves more disorder than a real glass has, and the composition may really crystallise or unmix.", "cell": "Number 5 of 6. One cell's values scatter about the glass's.", "atoms_in_the_cell": {"Hf": 10, "La": 14, "O": 67, "Si": 13}, "structure": {"method": "A learned potential's quench, last relaxed in r²SCAN+rVV10 by our DFT code.", "cubic_cell_side_angstrom": 11.273, "positions_angstrom": {"Hf": [[7.93, 10.19, 9.17], [0.09, 5.07, 4.89], [9.65, 3.67, 2.29], [3.02, 10.61, 6.3], [10.68, 10.94, 6.96], [4.24, 10.01, 3.26], [9.82, 7.93, 6.21], [0.44, 5.1, 0.3], [1.58, 8.49, 4.47], [5.58, 10.95, 0.59]], "La": [[4.63, 3.92, 11.14], [4.73, 8.76, 9.43], [1.76, 7.6, 7.98], [8.11, 4.73, 6.07], [4.82, 6.92, 2.32], [4.29, 6.16, 5.72], [1.89, 8.51, 0.7], [7.98, 0.77, 3.2], [2.63, 0.77, 9.24], [9.65, 6.98, 9.68], [5.37, 1.93, 5.95], [9.13, 7.16, 2.46], [6.64, 9.46, 5.75], [0.51, 1.61, 4.52]], "O": [[7.87, 7.22, 6.49], [1.36, 1.04, 1.87], [9.15, 9.48, 7.37], [10.79, 7.08, 7.67], [5.62, 4.55, 1.91], [0.12, 0.01, 8.8], [10.75, 5.33, 2.21], [8.38, 7.24, 0.23], [9.99, 3.55, 4.28], [7.51, 2.65, 6.94], [7.58, 0.47, 5.66], [6.71, 9.31, 10.95], [3.85, 3.69, 6.28], [2.38, 10.46, 4.25], [0.1, 7.03, 0.22], [2.76, 7.69, 10.09], [9.21, 10.21, 2.3], [1.16, 10.31, 10.86], [8.08, 4.87, 2.68], [1.33, 3.87, 3.74], [3.28, 2.81, 2.53], [3.81, 0.93, 7.25], [1.25, 0.4, 6.39], [8.91, 8.87, 4.49], [10.48, 3.05, 8.95], [2.92, 2.17, 0.02], [0.23, 9.14, 6.1], [0.03, 3.1, 0.88], [7.94, 2.92, 10.0], [6.24, 5.42, 4.4], [2.29, 4.94, 1.3], [0.02, 4.4, 6.76], [11.18, 8.71, 3.22], [9.78, 6.28, 4.9], [8.81, 4.99, 8.49], [0.68, 5.11, 9.46], [10.58, 0.71, 11.27], [9.96, 1.51, 6.29], [9.82, 9.63, 10.11], [6.26, 5.46, 7.4], [5.19, 8.44, 4.15], [2.81, 9.84, 8.17], [3.86, 0.37, 1.83], [4.37, 10.91, 10.32], [1.82, 3.16, 8.1], [2.96, 8.46, 5.98], [6.37, 10.21, 8.06], [6.91, 7.87, 2.03], [9.69, 4.7, 10.94], [5.87, 1.95, 0.28], [4.21, 3.45, 8.96], [4.48, 9.25, 1.29], [7.54, 0.34, 10.79], [3.01, 5.59, 7.71], [7.35, 7.71, 8.98], [2.8, 8.23, 2.92], [4.78, 10.95, 5.14], [1.35, 6.58, 5.07], [5.61, 6.9, 11.21], [5.41, 7.84, 7.21], [8.71, 0.53, 8.17], [6.74, 2.89, 3.9], [10.4, 11.0, 4.58], [10.3, 1.6, 2.57], [8.27, 2.37, 1.27], [3.52, 5.31, 3.62], [6.15, 10.9, 2.62]], "Si": [[3.27, 3.98, 7.77], [8.41, 1.34, 6.79], [6.88, 7.81, 0.39], [9.19, 3.88, 9.6], [10.99, 10.73, 10.28], [11.21, 1.52, 1.22], [7.47, 1.92, 11.19], [2.61, 4.29, 2.81], [6.74, 6.98, 7.67], [2.88, 1.59, 1.51], [6.58, 4.35, 3.19], [9.99, 9.77, 3.62], [0.4, 3.98, 8.3]]}}, "density": {"method": "The volume that VASP's r²SCAN+rVV10 gave after the learned potential's quench.", "known_error": "It was 4% from the measured density (root mean square) in 45 oxide glasses and dense films.", "g_per_cm3": 5.99}, "thermal_conductivity": {"method": "Calculated by the harmonic theory of Allen and Feldman, in r²SCAN+rVV10 without spin, by our plane-wave PAW DFT code. That relaxed the cell's atoms again at its volume, to 0.003 eV/Å, and found its force constants by perturbation theory, at 500 eV and Γ. They were interpolated to 4×4×4 wavevectors, with the long-ranged forces of the Born charges. A mode's diffusivity sums its couplings to the others by the heat flux, and we gave that sum's delta function a Gaussian's standard deviation of 1.1 meV, which is four spacings of the lower half of the modes. The modes have Bose–Einstein statistics, and the structure is frozen at every temperature. Anharmonicity, the long free paths of sound waves, any electrons' heat and a film's interfaces are left out.", "known_error": "It usually reads low, and it failed its check on films. For about 55 bulk oxide glasses at room temperature, it gave a median 0.8 of the measured value, and 0.65 to 1.1 for eight in ten. About a quarter of those were measured as diffusivities, which we multiplied by our own heat capacities. For 19 oxide and nitride films the median was 0.8 too, but that range was 0.5 to 1.6, and it predicted the changes between one laboratory's films no better than assuming none. In–Zn and In–Ga–Zn oxides read 0.45 to 0.75, and no oxide of Hf or Zr could be checked. Other temperatures are nearly unchecked, and the cold values can be much lower still, as Si₃N₄'s was at 100 K.", "at_300_k_w_per_m_k": 0.633, "along_x_y_and_z_at_300_k_w_per_m_k": [0.66, 0.589, 0.65], "by_temperature_w_per_m_k": {"100 K": 0.344, "150 K": 0.455, "200 K": 0.535, "250 K": 0.592, "300 K": 0.633, "400 K": 0.686, "500 K": 0.717, "600 K": 0.736}}, "dielectric_response": {"method": "Perturbation theory in r²SCAN+rVV10 by our DFT code, on a shifted 2×2×2 mesh, with the ions' part from the harmonic modes at Γ. One soft mode can dominate that part in a cell.", "known_error": "These weren't themselves checked against measurements. In 356 oxide cells both constants were a median 2% above those of a method in VASP, whose static constant erred by about 25% against measured oxides. That one was 1.6 to 1.8 times too high for five of nine films with much La or Zr, and only 0.4 to 0.6 of the four highest measured constants, those of Nb₂O₅, SrTa₂O₆, LaLuO₃ and a bismuth borate.", "electronic_dielectric_constant": 3.61, "static_dielectric_constant": 15.6, "mean_born_charges_e": {"Hf": 4.69, "La": 4.13, "O": -2.21, "Si": 3.34}}, "run_times": ["r²SCAN+rVV10 relaxation, perturbation theory with a field and Allen–Feldman sums in our DFT code (104 atoms): 670 s on 16 vCPUs (AMD EPYC)."]}